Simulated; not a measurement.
{"formula": "Ni2HfSn", "space_group": "Fm-3m", "property": "vacancy", "of": {"defect": "Hf vacancy", "charge": 0}, "method": {"name": "r²SCAN supercell, relaxed in a fixed cell", "program": "dft", "known_error": "In 25 pure metals the vacancy's energy was 0.3 eV from the measured one on average and up to 1.1 eV off; no alloy or metallic compound was checked, and of magnetic compounds only two oxides, whose O vacancies were 0.3 and 0.9 eV too high."}, "notes": ["It is in a supercell of 64 atoms that repeats every 10.8 Å.", "In the compound the chemical potential of Hf is at most its element's, and wherever it is lower, the vacancy costs less by as much.", "The values leave out spin–orbit coupling.", "The remaining notes are on the crystal's structure and ground state.", "A real form can lie above another if it is made at high pressure or temperature. DFT can also misrank two forms, as r²SCAN puts rutile above anatase, and hcp Co above bcc."], "values": {"formation_energy_with_its_atom_put_in_its_element_eV": 2.24, "the_same_with_no_atom_moved_eV": 2.86, "element_as": "hcp Hf (space group P6_3/mmc)", "change_of_net_moment_muB": 0.0}, "structure": {"cell": {"a": 6.227}, "sites": [["Ni", "8c", 0.25, 0.25, 0.25], ["Hf", "4a", 0, 0, 0], ["Sn", "4b", 0.5, 0.5, 0.5]], "relaxed_in": "r²SCAN", "starting_structure": "a measured one from the Crystallography Open Database"}, "ground_state": {"method": "r²SCAN", "program": "dft", "energy_above_hull_meV_per_atom": 71, "magnetic_order": "none"}, "notes_on_the_results": {"notes": ["Relaxing moves the nearest atoms: 8 Ni by 0.18 Å outwards; 6 Sn by 0.21 Å inwards.", "A learned potential (PET-OMat) gave DFT its first guess. It also pushed the atoms around this vacancy to look for other minima, and the lowest that it reached in that way led DFT to a higher form. Also relaxed: the same site from a pushed guess, 0.55 eV higher (its largest move is Ni's 1.09 Å and its shortest new contact is Ni–Ni at 2.57 Å). That comparison is only on the relaxation's coarser k-points.", "The remaining notes are on the crystal's structure and ground state.", "Another structure of this formula, one from OQMD in space group P6_3/mmc, lies 25 meV per atom below the crystal."]}, "run_times": {"this_property": ["The learned potential PET-OMat, relaxations of a supercell with a vacancy (63 atoms, 1 defect position): 32 s on 16 vCPUs (AMD EPYC).", "r²SCAN relaxation in a fixed cell, 3 runs (3×3×3 k-mesh): from 18 s (63 atoms, 4 steps) to 1.8 min (63 atoms, 5 steps) on 16 vCPUs (AMD EPYC), summing to 2.5 min.", "r²SCAN single point, 6 runs (63 atoms): from 17 s (3×3×3 k-mesh) to 3.1 min (3×3×3 k-mesh, spin-polarised) on 16 vCPUs (AMD EPYC), summing to 8.3 min.", "r²SCAN single point, 2 runs (4 atoms): 5 s (432 k-points) and 10 s (3,456 k-points) on 4 vCPUs (AMD EPYC).", "Together these used 3.0 vCPU-hours.", "Its runs, timed or not, include those on the perfect crystal, but not any shared ones behind its element's energy."]}}